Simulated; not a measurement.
{"formula": "W3MoTe2Se6", "space_group": "P-6m2", "property": "effective masses", "method": {"name": "r²SCAN+rVV10 without spin–orbit coupling or phonons, as the bare bands' conductivity masses, averaged over each edge's carriers at 300 K", "program": "The DFT code and BoltzTraP2 26.3.1", "known_error": "In our tests against HSE06 with spin–orbit coupling, r²SCAN's mean masses were 8% off for the electrons of 12 semiconductors and 13% off for the holes of nine, which were mostly too light."}, "notes": ["A carrier's mass is the harmonic mean over directions.", "The distance to the next band is the least at one k-point, among the states within 0.1 eV of the edge.", "Spin–orbit coupling on its heavy atoms can change the masses markedly.", "Values are capped at 50 mₑ. A heavier mass is only rough, and the interpolation's noise can make it far too light.", "Coordinates of k are in the reciprocal axes of the conventional cell.", "The remaining notes are on the crystal's structure and ground state.", "Without spin–orbit coupling, a narrow gap in r²SCAN+rVV10 of a compound of Sb, Te, Hg or Tl can be too wide as well as too narrow."], "caution": "The crystal's structure or ground state is in some doubt; see the notes after the results.", "values": {"electron_mass_mₑ": 0.6, "electron_masses_by_direction_mₑ": {"in the ab plane": 0.45, "along c": 1.8}, "electron_density_of_states_mass_mₑ": 2.0, "effective_density_of_conduction_states_at_300_K_per_cm3": 7.2e+19, "conduction_bottom_at": "near k = (0.19, 0.19, 0)", "distance_to_the_next_conduction_band_eV": 0.0, "hole_mass_mₑ": 0.92, "hole_masses_by_direction_mₑ": {"in the ab plane": 0.61, "along c": "over 50"}, "hole_density_of_states_mass_mₑ": 2.4, "effective_density_of_valence_states_at_300_K_per_cm3": 9.4e+19, "valence_top_at": "M", "distance_to_the_next_valence_band_eV": 1.11}, "structure": {"cell": {"a": 3.354, "c": 26.874}, "sites": [["W", "1a", 0, 0, 0], ["W", "2h", "1/3", "2/3", 0.2429], ["Mo", "1b", 0, 0, 0.5], ["Te", "2h", "1/3", "2/3", 0.4305], ["Se", "2g", 0, 0, 0.1816], ["Se", "2g", 0, 0, 0.3042], ["Se", "2h", "1/3", "2/3", 0.0613]], "relaxed_in": "r²SCAN+rVV10", "starting_structure": "a calculated one from the Alexandria database"}, "ground_state": {"method": "r²SCAN+rVV10", "program": "dft", "energy_above_hull_meV_per_atom": 26, "magnetic_order": "none"}, "notes_on_the_results": {"notes": ["Holes, whose edge lies at M: 0.61 mₑ in the ab plane and over 100000 along c, with a harmonic mean of 0.92. Their density-of-states mass, with all bands and valleys, is 2.41 mₑ. At the edge's own wavevector, the next band lies 1.11 eV lower. Among the states within 0.1 eV of the edge, that vertical distance is no smaller.", "The remaining notes are on the crystal's structure and ground state.", "Learned potentials relaxed some other structures of this formula and put them higher, and DFT didn't calculate them, so one may still be lower."]}, "run_times": {"this_property": ["r²SCAN+rVV10 single point with band energies, 5 runs (12 atoms, 162 k-points): from 13 s (bands at 38 k-points) to 69 s (bands at 320 k-points) on 16 vCPUs (AMD EPYC), summing to 2.8 min.", "r²SCAN+rVV10 single point with band energies (12 atoms, 162 k-points, bands at 2 k-points): 28 s on 4 vCPUs (AMD EPYC).", "BoltzTraP2, band interpolation and Boltzmann transport (12 atoms, 5 bands, 300 irreducible k-points): 5 s on 4 vCPUs (AMD EPYC).", "Together these used 46 vCPU-minutes."]}}